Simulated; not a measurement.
{"formula": "SiO2", "space_group": "Cmcm", "property": "effective masses", "method": {"name": "r²SCAN without spin–orbit coupling or phonons, as the bare bands' conductivity masses, averaged over each edge's carriers at 300 K", "program": "The DFT code and BoltzTraP2 26.3.1", "known_error": "In our tests against HSE06 with spin–orbit coupling, r²SCAN's mean masses were 8% off for the electrons of 12 semiconductors and 13% off for the holes of nine, which were mostly too light."}, "notes": ["A carrier's mass is the harmonic mean over directions.", "The distance to the next band is the least at one k-point, among the states within 0.1 eV of the edge.", "The remaining notes are on the crystal's structure and ground state.", "The gap in r²SCAN is typically 20 to 30% too narrow, by our tests."], "caution": "The crystal's structure or ground state is in some doubt; see the notes after the results.", "values": {"electron_mass_mₑ": 0.63, "electron_masses_by_direction_mₑ": {"along c": 0.58, "along a": 0.61, "along b": 0.72}, "electron_density_of_states_mass_mₑ": 0.63, "effective_density_of_conduction_states_at_300_K_per_cm3": 1.3e+19, "conduction_bottom_at": "Γ", "distance_to_the_next_conduction_band_eV": 0.56, "hole_mass_mₑ": 2.6, "hole_masses_by_direction_mₑ": {"along c": 1.3, "along a": 3.0, "along b": 20}, "hole_density_of_states_mass_mₑ": 4.1, "effective_density_of_valence_states_at_300_K_per_cm3": 2.1e+20, "valence_top_at": "Γ", "distance_to_the_next_valence_band_eV": 0.0}, "measured": ["Measured on SiO2 (amorphous): electron mass 0.5 m_e (film, tunnelling effective mass, thermally grown thin oxide, Fowler-Nordheim tunnelling)."], "structure": {"cell": {"a": 7.507, "b": 18.889, "c": 14.011}, "sites": [["Si", "4c", 0, 0.1402, 0.25], ["Si", "8f", 0, 0.0796, 0.0401], ["Si", "8g", 0.2062, 0.7632, 0.25], ["Si", "16h", 0.2057, 0.3238, 0.05], ["O", "4a", 0, 0, 0], ["O", "4c", 0, 0.7385, 0.25], ["O", "8d", 0.25, 0.25, 0], ["O", "8f", 0, 0.0896, 0.1558], ["O", "8f", 0, 0.3445, 0.0365], ["O", "8g", 0.1737, 0.1917, 0.25], ["O", "16h", 0.1778, 0.1153, 0.5018], ["O", "16h", 0.2475, 0.1858, 0.6609]], "relaxed_in": "r²SCAN", "starting_structure": "a calculated one from the Materials Project"}, "ground_state": {"method": "r²SCAN", "program": "dft", "energy_above_hull_meV_per_atom": 36, "magnetic_order": "none"}, "notes_on_the_results": {"notes": ["The remaining notes are on the crystal's structure and ground state.", "The crystal lies 36 meV per atom above another structure of this formula, a measured one (COD 9005017) in space group P3_221."]}, "run_times": {"this_property": ["r²SCAN single point with band energies, 7 runs (54 atoms, 12 k-points): from 8 s (bands at 1 k-point) to 2.4 min (bands at 248 k-points) on 16 vCPUs, summing to 7.9 min.", "BoltzTraP2, band interpolation and Boltzmann transport (54 atoms, 14 bands, 618 irreducible k-points): 15 s on 4 vCPUs (AMD EPYC).", "Together these used 2.1 vCPU-hours."]}}